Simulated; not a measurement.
{"formula": "La5Pt2Au2", "space_group": "Cmce", "property": "Bader charges", "method": {"name": "r²SCAN, with Bader's analysis of the density", "program": "our DFT code", "known_error": "In our tests on over 100 crystals, our DFT code's and VASP's mean charges of an element differed by 0.01 e in the median, and by about 0.3 e at most, in perchlorates, where our DFT code's match a calculation with all the electrons."}, "notes": ["Sites are numbered by element in the order of the structure's list, and are given only where an element's atoms differ by 0.05 e or more.", "A Bader charge is not an oxidation state: in a salt it's usually smaller, and in an alloy it also counts how the atoms share the space.", "Our own script averages the atoms' charges, and gives any maximum of the density on a bond between two like atoms of a non-metal or metalloid to those atoms.", "Electrons between the atoms, as in an electride, count as an atom's unless the density has a maximum there.", "The values leave out spin–orbit coupling."], "structure": {"cell": {"a": 16.099, "b": 7.757, "c": 8.033}, "sites": [["La", "4a", 0, 0, 0], ["La", "16g", 0.1325, 0.1659, 0.3308], ["Pt", "8f", 0, 0.1328, 0.6312], ["Au", "8d", 0.2076, 0, 0]], "relaxed_in": "r²SCAN", "starting_structure": "a calculated one from the Alexandria database"}, "values": {"mean_charges_e": {"La": 1.39, "Pt": -1.85, "Au": -1.64}, "charges_of_unlike_sites_e": {"La1": 1.26, "La2": 1.43}, "mean_basin_volumes_Å3": {"La": 23.5, "Pt": 30.6, "Au": 35.9}}, "ground_state": {"method": "r²SCAN", "program": "our DFT code", "energy_above_hull_meV_per_atom": 42, "magnetic_order": "none"}, "run_times": {"this_property": ["Our DFT code, r²SCAN single point with Bader charges (18 atoms, 162 k-points): 47 s on 16 vCPUs (Intel Xeon)."]}}